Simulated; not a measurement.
{"formula": "SnGeP2", "space_group": "Ima2", "property": "optical response and colour of a metal", "method": {"name": "r²SCAN", "program": "dft", "known_error": "In our tests on 21 metals, its reflectance near 633 nm missed the measured one by 4 percentage points in the median, but by 19 to 28 in copper, TiN and AuAl₂, and in an earlier test by 38 in VN."}, "notes": ["The spectrum is that of independent particles, without local fields or spin–orbit coupling. The free electrons' damping isn't calculated, but taken as 0.1 eV. The transitions between bands are smeared by 0.1 eV, and their lifetimes, which would smooth peaks and dips, are left out.", "A reflectance is a flat surface's at normal incidence, and the colour is that of its mirror reflection in daylight. They and ε are means over polarisations. The film is free-standing and has that mean ε, and the sunlight is AM1.5G. The sphere is far smaller than the wavelength, and a value for a range is a mean over photon energy. The dip is the lowest clear local minimum from 390 to 750 nm, and its place is only rough.", "The lowest plasmon is taken as the first energy at which ε₁ rises through zero with an ε₂ under 2, or under 5 if that zero is sharp. The strongest peak of energy loss can lie far higher. Over 8 eV ε₁ often grazes zero, so the plasmon can be many eV wide, and another zero could have counted. Its energy hasn't been tested against measurement."], "structure": {"cell": {"a": 5.239, "b": 10.41, "c": 5.922}, "sites": [["Sn", "4b", 0.25, 0.1254, 0], ["Ge", "4b", 0.25, 0.6237, 0.0002], ["P", "4b", 0.25, 0.1182, 0.4361], ["P", "4b", 0.25, 0.6314, 0.4061]], "relaxed_in": "r²SCAN", "starting_structure": "a calculated one from the Alexandria database"}, "values": {"unscreened_plasma_energy_of_free_electrons_eV": 7.05, "least_unscreened_plasma_energy_over_polarisations_eV": 2.59, "polarisation_of_plasmon_and_onset": "along a", "lowest_plasmon_eV": 17.29, "interband_onset_eV": null, "reflectance_percent": {"450 nm": 61, "550 nm": 51, "633 nm": 50, "650 nm": 50}, "permittivity_at_633_nm": {"ε1": 7.3, "ε2": 16}, "dip_in_reflectance": {"wavelength_nm": 720, "reflectance_percent": 49}, "interband_ε2": {"0.5 eV": 33, "0.75 eV": 10, "1 eV": 6.4, "1.25 eV": 5.1, "1.5 eV": 6.7, "2 eV": 16, "3 eV": 20, "5 eV": 11}, "colour_CIELAB": {"L*": 77, "a*": 1, "b*": -8, "C*": 8}, "sunlight_absorbed_by_an_opaque_piece_percent": 39, "daylight_through_a_10_nm_film_percent": 22, "width_of_hyperbolic_range_eV": 0.79, "absorption_of_a_small_sphere_in_water_um2_per_um3": {"400 to 700 nm": 8.5, "700 to 1350 nm": 4.1}, "mean_interband_ε2_from_800_to_2500_nm": 9.5}, "ground_state": {"method": "r²SCAN", "program": "dft", "energy_above_hull_meV_per_atom": 99, "magnetic_order": "none"}, "notes_on_the_results": {"notes": ["The free electrons' plasma energy is 7.05 eV (8.7 along a, 8.1 along b and 2.6 along c). The plasmon is given for light polarised along a, where the crystal conducts best. That polarisation's ε₁ first rises through zero at 1.72 eV, but with an ε₂ of 17 that is too damped to count as a plasmon. The lowest zero that is sharp, or has little loss, is the plasmon at 17.29 eV.", "Up to 8 eV, the mean ε₂ of the transitions between bands has a local peak of 26 at 2.6 eV. For light polarised along a, the ε₂ of the transitions between bands is already over 1 at 0.3 eV, the lowest energy that is looked at, so no onset is given. A clear window, in which it stays under 1 just above the plasmon, is looked for only where the plasmon lies under 5 eV.", "At 633 nm, by axis, ε is 0.93 + 21i along a, 0.51 + 19i along b and 20 + 9.0i along c. Depending on the polarisation, it reflects 54% along a, 52% along b and 43% along c, a contrast of 11 points.", "Between 0.5 and 5 eV, a small sphere of it in water absorbs with its most prominent peak at 1.60 eV, where its cross-section for each volume is 9.5 μm² per μm³ and ε is −4.3 + 12i for the polarisation that absorbs most. By 5 eV that cross-section has risen further, to 48. The sphere's plasmon needs ε₁ near −3.5 and a small ε₂.", "From 0.75 eV to 1.54 eV the crystal is hyperbolic: ε₁ is negative for one polarisation and positive for another, and in both larger in size than ε₂. The loss matters least at 1.07 eV, where ε is −50 + 11i along a, −53 + 16i along b and 12 + 2.8i along c. Its lower end is set by the positive ε₁, and just beyond it ε is 4.5 + 4.7i along c. Its upper end is set by the negative ε₁, and just beyond it ε is −10 + 11i along b.", "The remaining notes are on the crystal's structure and ground state.", "The crystal's relaxation began in space group Pna2_1 with 16 atoms in the primitive cell, and ended within 0.03 Å of the higher symmetry of space group Ima2."]}, "run_times": {"this_property": ["r²SCAN single point with independent-particle optics (8 atoms, 432 k-points, 87 bands, k·p interpolation between the k-points): 2.2 min on 4 vCPUs (Intel Xeon)."]}}